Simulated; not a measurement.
{"formula": "C15H13N3O3", "space_group": "P-1", "property": "refractive index and optical absorption", "method": {"name": "r²SCAN+rVV10 by independent particles, moved to HSE06's gap, without excitons, local fields, phonons or spin–orbit coupling", "program": "dft", "known_error": "In our tests on three crystals of molecules or rare-gas atoms the refractive index was 6 to 9% too high, partly because their relaxed cells are denser than the measured ones."}, "notes": ["Local fields, which are strong in a molecule or a molecular ion, would lower the index most along its bonds, and can halve the birefringence, though they hardly changed a carbonate's.", "The onsets rest on HSE06's gap, which is too narrow in such crystals, and leave out excitons, which lower a real edge and so take back much of that error, or reverse it. In our two tests, that gap lay 0.3 and 0.4 eV above the measured edge of absorption.", "Coordinates of k are in the reciprocal axes of the conventional cell."], "caution": "The crystal's structure or ground state is in some doubt; see the notes after the results.", "values": {"refractive_index_at_long_wavelengths": 1.84, "electronic_permittivity": 3.38, "refractive_index_at_589_nm": 1.96, "refractive_index_at_589_nm_by_polarisation": {"at 18° from b": 1.69, "at 42° from a": 2.0, "at 28° from c": 2.15}, "birefringence_at_long_wavelengths": 0.315, "birefringence_at_589_nm": 0.464, "abbe_number": null, "onset_of_direct_absorption_at_1_per_μm_eV": 2.48, "onset_above_band_gap_eV": 0.01, "onset_of_direct_absorption_at_10_per_μm_eV": 3.0, "direct_absorption_at_589_nm_per_μm": 0, "efficiency_of_an_ideal_solar_cell_0.5_μm_thick_by_direct_absorption_percent": 8.9}, "structure": {"cell": {"a": 6.778, "b": 9.612, "c": 11.086, "alpha": 71.92, "beta": 79.43, "gamma": 74.06}, "sites": [["C", "2i", 0.0217, 0.2862, 0.4509], ["C", "2i", 0.0474, 0.6672, 0.4368], ["C", "2i", 0.1004, 0.3012, 0.6512], ["C", "2i", 0.1796, 0.9811, 0.172], ["C", "2i", 0.2243, 0.211, 0.4288], ["C", "2i", 0.229, 0.5911, 0.3811], ["C", "2i", 0.306, 0.2254, 0.6285], ["C", "2i", 0.3229, 0.7161, 0.9651], ["C", "2i", 0.3262, 0.5166, 0.1766], ["C", "2i", 0.325, 0.2169, 0.992], ["C", "2i", 0.3648, 0.1812, 0.5175], ["C", "2i", 0.4036, 0.8294, 0.876], ["C", "2i", 0.4072, 0.3309, 0.9043], ["C", "2i", 0.4163, 0.6354, 0.0763], ["C", "2i", 0.4208, 0.1359, 0.1024], ["H", "2i", 0.0436, 0.0746, 0.1631], ["H", "2i", 0.1517, 0.8899, 0.2552], ["H", "2i", 0.1886, 0.6884, 0.9466], ["H", "2i", 0.1874, 0.1945, 0.9731], ["H", "2i", 0.2154, 0.9413, 0.0865], ["H", "2i", 0.24, 0.4644, 0.1362], ["H", "2i", 0.2725, 0.1751, 0.3423], ["H", "2i", 0.3335, 0.8917, 0.7884], ["H", "2i", 0.329, 0.3954, 0.8202], ["H", "2i", 0.3816, 0.5427, 0.4103], ["H", "2i", 0.4144, 0.2008, 0.6972], ["H", "2i", 0.4466, 0.4305, 0.2284], ["H", "2i", 0.523, 0.1233, 0.4973], ["O", "2i", 0.0512, 0.7133, 0.7444], ["O", "2i", 0.3, 0.6211, 0.6169], ["O", "2i", 0.3519, 0.024, 0.1949], ["N", "2i", 0.0137, 0.3546, 0.7527], ["N", "2i", 0.1176, 0.6811, 0.6432], ["N", "2i", 0.1813, 0.5818, 0.2713]], "relaxed_in": "r²SCAN+rVV10", "starting_structure": "a measured one from the Crystallography Open Database"}, "ground_state": {"method": "r²SCAN+rVV10", "program": "dft", "energy_above_hull_meV_per_atom": 333, "magnetic_order": "none"}, "notes_on_the_results": {"notes": ["Every transition is moved up by 0.76 eV, which makes the least direct gap 2.47 eV, as in HSE06. That is also its band gap.", "The transition across r²SCAN+rVV10's least direct gap, at the zone-boundary point k = (0, 0, 0.5), is weak: its Kane energy 2|p|²/m is 0.02 eV, as a mean over polarisations. The first transition at that point whose mean Kane energy is 1 eV or more lies 2.43 eV higher.", "Some polarisation reaches 1 per μm at 2.47 eV, and at 3.11 eV all of them do, a spread of 0.64 eV. The first polarisation lies at 36° from c and the last at 48° from a, 42° apart. In between, the strongest absorption falls back to 0.39 per μm, at 2.72 eV.", "Up to 9 eV, the mean ε₂, smoothed by 0.1 eV, has 6 peaks, of which the lowest in energy and the most prominent are 4.1 at 3.1 eV, 1.5 at 3.9 eV, 4.7 at 6.1 eV and 2.4 at 6.6 eV.", "The mean index rises by 0.1359 from 656 to 486 nm, for an Abbe number of 7.0, which doesn't count, since the crystal absorbs at or near those wavelengths.", "Sunlight (AM1.5G) offers 6.6 mA/cm² above the band gap of 2.47 eV, of which a film 500 nm thick on a mirror, with no reflection at its front, absorbs 4.5. With only the radiative loss of a perfect absorber with that gap, a film's efficiency would be 8.9%.", "The remaining notes are on the crystal's structure and ground state.", "In our tests on crystals of molecules, so narrow a gap in r²SCAN+rVV10 was typically 25 to 40% narrower than HSE06's, which may itself be too narrow."]}, "run_times": {"this_property": ["HSE06 single point with band energies (68 atoms, 18 k-points, bands at 8 k-points): 45 s on 32 vCPUs (Intel Xeon).", "r²SCAN+rVV10 single point with independent-particle optics (68 atoms, 24 k-points, 267 bands, k·p interpolation between the k-points): 47 s on 16 vCPUs (Intel Xeon).", "r²SCAN+rVV10 single point with independent-particle optics (68 atoms, 24 k-points, 1 k-point for the optics, 88 empty bands): 58 s on 16 vCPUs (Intel Xeon).", "Together these used 52 vCPU-minutes."]}}